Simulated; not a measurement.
{"formula": "Sr2Ti6O11N2", "space_group": "Cm", "property": "spin–orbit splittings at the band edges", "method": {"name": "r²SCAN with spin–orbit coupling", "program": "dft", "known_error": "In our tests on 11 semiconductors with no atom heavier than tellurium, r²SCAN's split-off energies were typically 5% under the measured ones (in Carrier and Wei, arXiv:cond-mat/0403409), while its gaps are usually too narrow, and its spin splittings have had only one test against measurement (Sakano et al., arXiv:1205.3005)."}, "notes": ["The bands, and so the gap, were made self-consistent with spin–orbit coupling, with no atom moved.", "The remaining notes are on the crystal's structure and ground state.", "The gap in r²SCAN is typically 20 to 30% too narrow, by our tests."], "caution": "The crystal's structure or ground state is in some doubt; see the notes after the results.", "structure": {"cell": {"a": 14.854, "b": 3.848, "c": 9.23, "beta": 99.22}, "sites": [["Sr", "2a", 0, 0, 0], ["Sr", "2a", 0.0907, 0, 0.5389], ["Ti", "2a", 0.3032, 0, 0.9863], ["Ti", "2a", 0.3841, 0, 0.3098], ["Ti", "2a", 0.4256, 0, 0.6696], ["Ti", "2a", 0.6668, 0, 0.8524], ["Ti", "2a", 0.7202, 0, 0.1931], ["Ti", "2a", 0.7804, 0, 0.521], ["O", "2a", 0.3052, 0, 0.5201], ["O", "2a", 0.3957, 0, 0.8561], ["O", "2a", 0.4357, 0, 0.1494], ["O", "2a", 0.479, 0, 0.4711], ["O", "2a", 0.5484, 0, 0.749], ["O", "2a", 0.619, 0, 0.0438], ["O", "2a", 0.6752, 0, 0.3689], ["O", "2a", 0.7074, 0, 0.6548], ["O", "2a", 0.7969, 0, -0.0051], ["O", "2a", 0.8509, 0, 0.3321], ["O", "2a", 0.9069, 0, 0.6442], ["N", "2a", 0.1901, 0, 0.8611], ["N", "2a", 0.256, 0, 0.1792]], "relaxed_in": "r²SCAN", "starting_structure": "a calculated one from the Materials Project"}, "values": {"r²SCAN_gap_without_the_coupling_eV": 2.18, "r²SCAN_gap_with_the_coupling_eV": 2.18, "valence_top_at": "Γ", "conduction_bottom_at": "Γ", "valence_spin_splitting_meV": 0, "valence_spin_splitting_coefficient_α_eV_Å": "under 0.05", "conduction_spin_splitting_meV": 0, "conduction_spin_splitting_coefficient_α_eV_Å": "under 0.05"}, "ground_state": {"method": "r²SCAN", "program": "dft", "energy_above_hull_meV_per_atom": 38, "magnetic_order": "none"}, "notes_on_the_results": {"notes": ["Without the coupling, neither edge is a threefold level that lies clear of the other bands, so no split-off energy is given.", "Spins at the valence edge: the band's two branches lie within 1 meV of each other. Near Γ they have no splitting that is linear in k, or one with a coefficient under 0.05 eV Å. The fit gives about 0.006, which is too small to be resolved here.", "Spins at the conduction edge: the band's two branches lie within 1 meV of each other. Near Γ they have no splitting that is linear in k, or one with a coefficient under 0.05 eV Å. The fit gives about 0.010, which is too small to be resolved here.", "The remaining notes are on the crystal's structure and ground state.", "Learned potentials relaxed some other structures of this formula and put them higher, and DFT didn't calculate them, so one may still be lower."]}, "run_times": {"this_property": ["r²SCAN+SOC single point with band energies (21 atoms, 48 k-points, with a search for the band edges over many further k-points): 80 s on 16 vCPUs (AMD EPYC)."]}}